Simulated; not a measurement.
{"material": "amorphous Si₂N₂O", "defect": "Ba in place of Si", "method": "These results are calculated by density functional theory, in the hybrid HSE06 unless a key names another functional. The film is modelled by 6 periodic cells, with no surface, which were chosen from 32 for a low energy, a wide gap and few dangling bonds. First the learned potential PET-MAD-S 1.6 quenched 1 from the melt at about 60 K/ps, with springs to keep hot anions from pairing; learned NEP potentials quenched 5 from the melt at about 4 K/ps and a chosen density, with springs against gas molecules, and the learned PET-MAD-S 1.6 annealed those. r²SCAN then aged each by keeping whichever of over 100 local disturbances lowered it, and r²SCAN+rVV10 relaxed it to zero stress. Plain r²SCAN then relaxed its atoms once more. Each site is a random Si atom of a cell. The film only relaxes about the defect, and isn't melted or annealed with it, so an impurity that was there during growth may be bonded otherwise. Our plane-wave PAW DFT code relaxed each charge at fixed volume and spin, first in r²SCAN (500 eV) from distorted starts and from the neighbouring charges' structures, and then in HSE06 (450 eV) from the best of those, at the k-point (¼, ¼, ¼), with Γ too for the band edges. Spin–orbit coupling and zero-point motion are left out. Charged cells have Kumagai and Oba's correction, and vertical levels that of Gake et al., both in our own code, with the film's dielectric constants from perturbation theory in r²SCAN, at Γ in one to three of its cells. A carrier that is trapped away from the defect gets a point charge of its own, even in a neutral cell. Where such a neutral has one pair and no spin, the defect's point charge is shifted by the dipole of the ions' moves. With a distant carrier the correction is rough, and can be off by more than the error stated below.", "known_error": "In our tests, mostly on vacancies, H and main-group guests in oxides and nitrides, a site's thermodynamic level in HSE06 moved by 0.05 eV in VASP at the same structures (root mean square), by 0.2 in a cell four times as large, and by 0.2 with 60% more starts, which moved a mean of six sites by 0.1. Most hardly moved, and a few by 1 eV or more. Those starts moved HSE06's vertical levels by 0.4 eV, and formation energies in both HSE06 and r²SCAN by 0.2, apart from two sites in Si₃N₄. Where we compared them, HSE06's gaps of such cells lay from about 1.5 eV under measured ones (SiO₂ and AlN) to about 1 over (Nb₂O₅), so whether a level near an edge is in a real film's gap isn't settled.", "check_against_measurements": "We found no measured level of an identified defect in an amorphous nitride. In HSE06, eleven vertical levels in amorphous oxides were 0.9 eV from measured absorption, photoemission and detrapping energies (root mean square), which misses our bar of 0.6, though an absorption also has the attraction that these leave out. The error in a change was 1.2 eV, against 2.1 for predicting none. HSE06's thermodynamic levels in two silicate glasses failed against redox potentials in melts: under 80% of pairs were in order, and changes were worse than predicting none. A melt compensates each charge and these cells don't, and the errors follow the defect's charge, by about 1 eV for each unit.", "definitions": "A level is the Fermi level at which two relaxed charges are equal in energy, whatever barrier lies between them. A vertical level keeps the atoms of its first charge, and has no attraction between electron and hole. Each method's edges are its own highest filled and lowest empty levels of the same cell with nothing added. They can be tail states, and they and the film's own traps can lie on the miscoordinated atoms that a fast quench leaves. U is the level at which a charge gains an electron less that at which it loses one. It is given only at sites where every carrier is on or beside the defect, and the spin on the Ba changes in both steps with no bond between anions made or broken, so its mean needn't be the difference of the mean levels. A carrier counts as spread if under about half of it lies in a sphere of 15 atoms' volume. So small a cell can't hold a shallow, hydrogen-like state. A state with no unpaired electron is spin-restricted. Each method has its own state of each charge, which is the lowest that it found before any correction, except that one with a spread carrier has to be 0.7 eV lower to count, and one with a carrier trapped elsewhere 0.5 eV. Charges that weren't tried can be lower, as the film itself can trap further carriers. A bond is any contact within 0.45 Å of the covalent radii's sum that no third atom bridges at over 80°. But two cations, or two anions, that have two N or O neighbours in common count as bonded only if they share a filled orbital near the gap. Formation energies have the Fermi level at the method's own valence edge, and exchange atoms with bcc Ba and Si. They leave out what the glass itself gained, where undoing the defect shows a gain. If the Ba held all the change, its formal valence would be the charge plus 4. An atom's spin or share is that in its Voronoi cell. Where a state lists contacts between the film's cations, two that have an N or O neighbour in common appear only if they share a filled orbital near the gap. A real bond can be missing from that list.", "charges_tried": ["0", "−1", "−2"], "site": "1 of 6", "place_angstrom": [7.62, 0.06, 3.66], "bonds_of_the_Si_that_was_there_in_r2scan": "O at 1.65, N at 1.74, N at 1.75, N at 1.75 Å", "the_host_cells_atoms_by_number_of_bonds_in_r2scan": {"N": {"3": 44}, "O": {"2": 22}, "Si": {"4": 44}}, "structure_before_relaxing_made_from_the_r2scan_host": {"lattice_angstrom": [[11.022, -0.137, 0.061], [-0.137, 10.921, 0.035], [0.061, 0.035, 10.791]], "positions_angstrom": {"N1": [3.45, 0.89, 3.95], "N2": [7.99, 3.3, 9.17], "N3": [1.53, 9.65, 4.34], "N4": [6.12, 5.06, 7.89], "N5": [3.49, 0.44, 9.02], "N6": [10.26, 2.83, 3.14], "N7": [5.55, 7.4, 6.23], "N8": [6.37, 1.04, 4.39], "N9": [5.03, 4.61, 10.49], "N10": [3.64, 9.05, 10.58], "N11": [4.93, 0.68, 6.58], "N12": [4.88, 2.7, 8.5], "N13": [4.54, 2.79, 2.05], "N14": [6.62, 2.12, 0.44], "N15": [1.38, 8.79, 1.58], "N16": [0.16, 9.2, 6.72], "N17": [6.08, 4.74, 2.17], "N18": [4.64, 6.94, 9.14], "N19": [0.5, 1.02, 10.42], "N20": [4.67, 9.4, 4.94], "N21": [1.73, 7.89, 9.53], "N22": [10.86, 1.03, 7.78], "N23": [0.22, 6.28, 5.93], "N24": [6.95, 2.76, 6.6], "N25": [2.53, 2.38, 7.16], "N26": [7.3, 9.43, 4.46], "N27": [10.36, 9.59, 9.31], "N28": [8.84, 5.11, 7.34], "N29": [10.56, 7.89, 3.03], "N30": [3.05, 0.75, 0.91], "N31": [2.53, 7.8, 6.18], "N32": [8.3, 6.75, 2.13], "N33": [10.37, 7.36, 0.24], "N34": [9.1, 0.98, 10.05], "N35": [9.21, 7.87, 5.26], "N36": [0.75, 1.43, 5.12], "N37": [8.6, 5.72, 10.04], "N38": [2.05, 6.96, 3.7], "N39": [0.64, 3.85, 7.04], "N40": [9.26, 0.19, 4.24], "N41": [9.79, 4.44, 0.94], "N42": [3.1, 6.57, 0.95], "N43": [4.09, 9.12, 7.78], "N44": [10.11, 7.2, 8.21], "O45": [8.88, 10.09, 6.84], "O46": [9.87, 9.85, 1.2], "O47": [10.54, 3.34, 9.5], "O48": [2.37, 10.61, 6.56], "O49": [6.84, 0.93, 8.58], "O50": [6.06, 7.17, 3.55], "O51": [3.49, 4.93, 3.18], "O52": [5.25, 3.57, 4.64], "O53": [3.29, 4.76, 8.22], "O54": [2.64, 5.07, 5.75], "O55": [0.96, 5.16, 2.22], "O56": [7.74, 3.3, 3.99], "O57": [2.48, 2.73, 9.91], "O58": [1.22, 2.88, 1.32], "O59": [0.76, 0.7, 2.84], "O60": [7.61, 0.08, 2.02], "O61": [5.17, 0.2, 2.26], "O62": [9.73, 3.52, 5.61], "O63": [5.55, 10.76, 10.72], "O64": [5.86, 6.99, 0.84], "O65": [9.43, 5.41, 3.97], "O66": [7.38, 7.38, 8.23], "Si67": [5.92, 6.76, 7.84], "Si68": [9.25, 3.81, 4.11], "Si69": [10.39, 4.69, 6.56], "Si70": [5.65, 3.52, 0.91], "Si71": [5.9, 1.73, 7.52], "Si72": [6.59, 2.67, 4.93], "Si73": [6.59, 6.4, 2.18], "Si74": [6.31, 0.56, 1.16], "Si75": [4.82, 4.06, 3.15], "Si76": [1.79, 0.45, 4.12], "Si77": [10.37, 7.54, 6.53], "Si78": [-0.01, 8.1, 9.4], "Si79": [3.89, 10.71, 10.58], "Si80": [3.29, 2.1, 8.67], "Si81": [8.79, 9.6, 5.28], "Si82": [3.92, 1.23, 2.32], "Si83": [9.26, 6.14, 0.75], "Si84": [4.81, 4.37, 8.78], "Si85": [4.87, 0.24, 4.88], "Si86": [9.22, 4.12, 10.12], "Si87": [6.03, 8.3, 4.73], "Si88": [10.08, 10.69, 10.61], "Si89": [1.87, 6.44, 5.35], "Si90": [4.15, 8.36, 6.25], "Si91": [1.65, 9.28, 5.99], "Si92": [9.28, 7.0, 3.66], "Si93": [0.86, 2.12, 6.69], "Si94": [7.5, 4.04, 7.65], "Si95": [10.61, 1.26, 3.86], "Si96": [2.34, 4.12, 7.06], "Si97": [3.67, 10.72, 7.55], "Si98": [4.69, 6.29, 10.82], "Si99": [10.53, 1.73, 9.34], "Si100": [10.69, 8.48, 1.47], "Si101": [2.33, 8.04, 0.41], "Si102": [8.66, 6.42, 8.5], "Si103": [7.6, 1.76, 9.76], "Si104": [0.05, 3.86, 1.82], "Si105": [10.28, 10.24, 7.7], "Si106": [1.23, 8.39, 3.25], "Si107": [1.76, 1.75, 0.3], "Si108": [2.42, 5.86, 2.42], "Si109": [3.47, 8.23, 9.07], "Ba110": [7.62, 0.06, 3.66]}}, "gap_in_hse06_ev": 5.14, "gap_in_r2scan_ev": 4.16, "levels": [{"charges": "0/−1", "above_valence_edge_in_hse06_ev": 3.21, "below_conduction_edge_in_hse06_ev": 1.92, "above_valence_edge_in_r2scan_ev": 2.33, "notes_on_hse06": ["Here a carrier lies mainly on the film's atoms beyond the defect's first neighbours at charge 0, in a trap that the film has anyway or that the defect made."]}, {"charges": "−1/−2", "above_valence_edge_in_hse06_ev": 2.07, "below_conduction_edge_in_hse06_ev": 3.06, "above_valence_edge_in_r2scan_ev": 1.56, "notes_on_hse06": ["Here the spin changes on the atoms beside the Ba, and hardly on the Ba itself."]}, {"charges": "0/−2", "above_valence_edge_in_hse06_ev": 2.64, "below_conduction_edge_in_hse06_ev": 2.49, "above_valence_edge_in_r2scan_ev": 1.94, "notes_on_hse06": ["Here a carrier lies mainly on the film's atoms beyond the defect's first neighbours at charge 0, in a trap that the film has anyway or that the defect made."]}], "vertical_levels": [{"from_charge": "−1", "to_charge": "−2", "above_valence_edge_in_hse06_ev": 3.52, "below_conduction_edge_in_hse06_ev": 1.62}], "states_in_hse06": [{"charge": "0", "unpaired_electrons": 0, "carriers": "some trapped elsewhere in the film", "lowest_of_the_charges_tried_at_fermi_levels": "below 2.64 eV", "formation_energy_in_r2scan_ev": 2.08, "correction_included_in_hse06_ev": 0.01, "bonds_of_the_added_Ba": "O at 2.48, N at 2.53, N at 2.79, O at 2.82, O at 2.84, N at 2.89, N at 3.04, N at 3.08 Å", "new_bonds_between_anions": ["N26–N35 at 1.50 Å"], "trapped_pairs": [{"what": "two holes, in a new bond", "mainly_on": [{"atom": "N26", "from_the_added_atom_angstrom": 4.2, "bonds": "N at 1.50, Si at 1.75, Si at 1.84 Å"}, {"atom": "N35", "from_the_added_atom_angstrom": 5.1, "bonds": "N at 1.50, Si at 1.81, Si at 1.81 Å"}]}], "unpaired_electrons_tried_in_either_method": [0, 2], "starts": {"HSE06": 3, "r²SCAN": 26}, "largest_force_ev_per_angstrom": 0.017, "relaxed_positions_of_atoms_that_moved_over_0.15_angstrom": {"N1": [3.74, 0.68, 3.9], "N5": [3.05, 0.42, 8.92], "N7": [5.41, 7.21, 6.36], "N8": [6.76, 0.67, 4.78], "N10": [3.48, 9.03, 10.59], "N14": [6.6, 2.03, 0.32], "N16": [-0.05, 9.33, 6.54], "N17": [6.14, 4.6, 2.2], "N20": [4.92, 9.26, 5.04], "N23": [0.06, 6.43, 5.83], "N25": [2.56, 2.53, 7.19], "N26": [7.76, 8.85, 5.05], "N33": [10.26, 7.47, 0.19], "N34": [9.26, 1.14, 10.05], "N35": [8.79, 7.76, 5.19], "N36": [1.06, 1.6, 5.12], "N40": [9.53, 0.45, 4.4], "N44": [9.99, 7.33, 8.12], "O45": [8.7, 10.51, 6.91], "O46": [9.98, 9.98, 1.17], "O47": [10.67, 3.46, 9.49], "O50": [6.2, 7.0, 3.71], "O52": [5.34, 3.21, 4.56], "O54": [2.6, 5.21, 5.8], "O56": [7.82, 3.12, 4.02], "O59": [0.96, 0.84, 2.89], "O60": [7.5, -0.51, 0.45], "O61": [5.43, 0.14, 1.97], "O63": [5.05, 10.95, 10.19], "O64": [5.75, 6.92, 0.99], "Si67": [5.83, 6.69, 7.96], "Si72": [6.73, 2.44, 5.02], "Si74": [6.16, 0.27, 0.51], "Si75": [4.88, 3.9, 3.15], "Si76": [2.01, 0.47, 4.14], "Si77": [10.12, 7.69, 6.42], "Si79": [3.49, 10.7, 10.47], "Si81": [8.21, 10.61, 5.32], "Si82": [4.11, 1.07, 2.25], "Si85": [5.09, 0.07, 4.99], "Si87": [6.2, 8.06, 4.99], "Si91": [1.52, 9.33, 5.92], "Si93": [0.93, 2.25, 6.68], "Si95": [10.85, 1.37, 3.99], "Si99": [10.68, 1.85, 9.32], "Si105": [10.19, 10.42, 7.6], "Ba110": [8.36, 1.01, 2.22]}}, {"charge": "−1", "unpaired_electrons": 1, "carriers": "on or beside the defect", "formation_energy_in_r2scan_ev": 4.4, "correction_included_in_hse06_ev": 0.06, "bonds_of_the_added_Ba": "N at 2.52, O at 2.54, N at 2.56, O at 2.82, O at 2.92, N at 2.99, O at 3.02, N at 3.13, N at 3.13 Å", "atoms_with_most_spin": [{"atom": "N26", "spin": 0.73, "from_the_added_atom_angstrom": 3.1, "bonds": "Si at 1.70, Si at 1.71, Ba at 3.13 Å"}, {"atom": "N35", "spin": 0.14, "from_the_added_atom_angstrom": 4.7, "bonds": "Si at 1.75, Si at 1.81, Si at 1.87 Å"}], "other_minima": [{"uncorrected_energy_over_this_in_hse06_ev": 0.31, "unpaired_electrons": 1, "carriers": "some trapped elsewhere in the film"}, {"uncorrected_energy_over_this_in_hse06_ev": 0.63, "unpaired_electrons": 1}], "unpaired_electrons_tried_in_either_method": [1], "starts": {"HSE06": 3, "r²SCAN": 12}, "largest_force_ev_per_angstrom": 0.02, "relaxed_positions_of_atoms_that_moved_over_0.15_angstrom": {"N1": [3.6, 0.72, 3.85], "N5": [3.02, 0.42, 8.92], "N26": [7.35, 9.27, 4.65], "N34": [9.25, 1.1, 10.02], "N36": [1.01, 1.56, 5.09], "N40": [9.69, 0.1, 4.4], "O48": [2.41, 10.61, 6.39], "O49": [6.99, 0.94, 8.53], "O50": [6.11, 7.06, 3.65], "O59": [0.92, 0.8, 2.84], "O60": [7.47, -0.52, 0.44], "O61": [5.35, 0.1, 1.89], "O63": [5.05, 11.0, 10.13], "Si74": [6.15, 0.29, 0.48], "Si76": [1.94, 0.43, 4.09], "Si79": [3.5, 10.72, 10.46], "Si81": [8.85, 9.77, 5.29], "Si82": [4.1, 1.09, 2.25], "Si87": [6.06, 8.19, 4.85], "Si95": [10.8, 1.26, 3.96], "Si99": [10.67, 1.81, 9.32], "Ba110": [8.01, 0.7, 2.61]}}, {"charge": "−2", "unpaired_electrons": 0, "lowest_of_the_charges_tried_at_fermi_levels": "above 2.64 eV", "formation_energy_in_r2scan_ev": 5.96, "correction_included_in_hse06_ev": 0.5, "bonds_of_the_added_Ba": "N at 2.50, N at 2.55, O at 2.56, O at 2.85, O at 2.97, O at 2.98, N at 3.00, N at 3.13 Å", "other_minima": [{"uncorrected_energy_over_this_in_hse06_ev": 0.05, "unpaired_electrons": 0}], "unpaired_electrons_tried_in_either_method": [0], "starts": {"HSE06": 2, "r²SCAN": 9}, "largest_force_ev_per_angstrom": 0.047, "relaxed_positions_of_atoms_that_moved_over_0.15_angstrom": {"N1": [3.6, 0.67, 3.84], "N5": [3.03, 0.4, 8.88], "N14": [6.58, 2.04, 0.31], "N16": [0.41, 9.21, 6.96], "N20": [4.95, 9.35, 5.0], "N23": [0.35, 6.27, 6.09], "N26": [7.7, 8.69, 4.29], "N29": [10.4, 7.93, 3.0], "N34": [9.24, 1.14, 10.04], "N35": [9.64, 7.98, 5.36], "N36": [0.99, 1.53, 5.11], "N40": [9.67, 0.07, 4.36], "O48": [2.53, 10.62, 6.29], "O49": [7.01, 0.95, 8.51], "O50": [5.89, 6.96, 3.54], "O59": [0.92, 0.83, 2.85], "O60": [7.46, -0.5, 0.42], "O61": [5.33, 0.09, 1.88], "O63": [5.04, 11.0, 10.11], "O65": [9.19, 5.57, 4.1], "Si68": [9.21, 3.95, 4.15], "Si74": [6.14, 0.3, 0.47], "Si77": [10.57, 7.58, 6.65], "Si79": [3.49, 10.72, 10.44], "Si81": [8.98, 9.61, 5.22], "Si82": [4.07, 1.08, 2.24], "Si87": [6.17, 8.11, 4.71], "Si92": [9.01, 7.28, 3.79], "Si95": [10.77, 1.28, 3.97], "Si99": [10.65, 1.82, 9.32], "Si106": [1.07, 8.34, 3.26], "Ba110": [8.02, 0.72, 2.59]}}]}